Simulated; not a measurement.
{"formula": "CaIr2Si2", "space_group": "P4/nmm", "property": "electric field gradients and quadrupole couplings", "method": {"name": "r²SCAN", "program": "dft", "known_error": "These runs use's own PAW data, which differ from the ground state's."}, "notes": ["The gradients are for atoms at rest. Vzz is the tensor's principal value of largest size. A coupling is the size of eQVzz/h, for the isotope's tabulated quadrupole moment Q (Stone, IAEA, INDC(NDS)-0833, 2021). A site's number counts its element's sites in the structure's order.", "Spin–orbit coupling is left out, which can move the gradients at and beside Ir. In our tests it moved some heavy elements' by next to nothing, and Bi's in Bi₂Se₃ by over half."], "caution": "Some of these results are doubtful; see the notes after them.", "values": {"sites": {"Ca": {"Vzz_1e21_V_per_m2": 1.18, "asymmetry": 0.0, "isotope": "43Ca", "quadrupole_coupling_size_MHz": 1.16, "highest_NQR_line_MHz": 0.249}, "Ir1": {"Vzz_1e21_V_per_m2": 19.8, "asymmetry": 0.0, "Vzz_axis": "along c", "isotope": "191Ir", "quadrupole_coupling_size_MHz": 391, "highest_NQR_line_MHz": 195}, "Ir2": {"Vzz_1e21_V_per_m2": -13.6, "asymmetry": 0.0, "Vzz_axis": "along c (towards a neighbouring Si)", "isotope": "191Ir", "quadrupole_coupling_size_MHz": 268, "highest_NQR_line_MHz": 134}, "Si1": {"Vzz_1e21_V_per_m2": -2.23, "asymmetry": 0.0}, "Si2": {"Vzz_1e21_V_per_m2": -1.87, "asymmetry": 0.0}}}, "structure": {"origin_choice": 2, "cell": {"a": 4.104, "c": 9.933}, "sites": [["Ca", "2c", 0.25, 0.25, 0.251], ["Ir", "2a", 0.75, 0.25, 0], ["Ir", "2c", 0.25, 0.25, 0.6284], ["Si", "2b", 0.75, 0.25, 0.5], ["Si", "2c", 0.25, 0.25, 0.8737]], "relaxed_in": "r²SCAN", "starting_structure": "a calculated one, made by putting other elements into a structure from the Materials Project or the Crystallography Open Database and relaxing it with the learned potential PET-OMat"}, "ground_state": {"method": "r²SCAN", "program": "dft", "energy_above_hull_meV_per_atom": 53, "magnetic_order": "none"}, "notes_on_the_results": {"notes": ["By Löwdin's projections in the DFT code, Ir1's d orbitals hold 8.14 electrons, and dxy + dx²−y² − (dxz + dyz)/2 − dz² is −0.25, with z along the axis of Vzz; Ir2's d orbitals hold 8.19 electrons, and dxy + dx²−y² − (dxz + dyz)/2 − dz² is +0.04, with z along the axis of Vzz. These counts move charge from anions to cations, so they compare only between sites with like neighbours, and to about 0.03 electron. A positive imbalance makes Vzz more positive, but uneven p orbitals, which aren't counted, often outweigh it.", "The gradient at Ir1 and Ir2 is less sure than the known error says.", "At Ca, Si1 and Si2, a coarser mesh of k-points may change the gradient by up to a quarter, or by 0.04 × 10²¹ V/m² where it is small.", "The remaining notes are on the crystal's structure and ground state.", "The crystal lies 53 meV per atom above another structure of this formula, one built by analogy with a form of CaRh₂Si₂, in space group I4/mmm."]}, "run_times": {"this_property": ["r²SCAN single point with electric field gradients (10 atoms, 2,352 k-points): 83 s on 4 vCPUs (Intel Xeon).", "r²SCAN single point with electric field gradients on a coarser k-mesh as a check (10 atoms, 1,152 k-points): 56 s on 4 vCPUs (Intel Xeon).", "r²SCAN single point (10 atoms, 576 k-points): 15 s on 4 vCPUs (AMD EPYC).", "Together these used 10 vCPU-minutes."]}}